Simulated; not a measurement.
{"property": "capture of carriers at a defect's level", "host": "monoclinic HfO₂", "formula": "HfO2", "space_group": "P2_1/c", "defect": "an interstitial C", "symbol": "C_i", "level": "(-3/-4)", "method": "Every value is calculated by DFT, and not measured, in our plane-wave PAW DFT code. Each is under its method's name: the screened hybrid HSE06; DD-r²SCAN, which is r²SCAN with a share of 1/ε∞ = 0.22 of unscreened exact exchange; the middle-range hybrid HISS; or plain r²SCAN, whose gap is too narrow. The cell has 144 sites, on r²SCAN's lattice, with one mean-value k-point and smooth cutoffs centred on 510 eV (HSE06 and HISS) and 540 eV (DD-r²SCAN and r²SCAN). Each charge's start came from a search of many sites, shapes and spins in r²SCAN and HSE06. HSE06 relaxed those starts. To find two states that a downhill path joins, one charge's structure is then given the other charge and relaxed. Each method relaxed both states at those spins, and followed each along the line through the minima, with closed shells kept unpolarised. Lower electronic states were searched for at both minima's structures, and not at the other points. The points take a looser SCF tolerance than the default, which moved a test's energy by under 0.2 meV. Where the carrier leaves its orbital on the defect, the difference of the two curves is extended as a straight line. Levels have Kumagai and Oba's correction (Phys. Rev. B 89, 195205), and count from that method's own band edges. The ions beyond the cell are added, as a second vibration that a point charge displaces, to the relaxation energies, Huang–Rhys factors, light, barriers and cross-sections. Cross-sections follow Alkauskas, Yan and Van de Walle (Phys. Rev. B 90, 075202), on each method's anharmonic curves. All take HSE06's electron–phonon coupling with the bands within 26 meV of the edge, uncorrected for the cell's charge, and a point charge's Sommerfeld factor at HSE06's harmonic mean mass. That analysis is by our own code. There is no spin–orbit coupling, dispersion term, vibrational entropy or narrowing of the gap by vibrations.", "lab_check": {"result": "This kind missed most of the marks that were set before it was compared with measurements. Only its levels passed. The figures are HSE06's, mostly for Si, Ge and GaN, and no gate oxide or silicon nitride was checked.", "levels": "Passed in HSE06 and DD-r²SCAN, and missed in the other two. 55 of 57 were found, and missed by 0.13 eV on average (10% of the gap), and by up to 0.67. DD-r²SCAN's missed by 0.13, HISS's by 0.18 and r²SCAN's by 0.28. Differences within a host missed by 0.14 eV, which is 90% of their mean size, though those over 0.2 eV had the right sign in 93% of pairs. The only three in oxides (Ga₂O₃ and ZnO) were all about 0.4 eV too shallow (34 to 71% of their depth). HSE06's gaps of GaN and AlN are 8% too narrow, and the other hybrids' 5 to 16% too wide. Oxides' gaps may be further off.", "relaxation_energies": "Missed. 20 were too large by 0.17 eV on average (53% of the measured mean), as an offset and not a factor, and the other hybrids' were larger still. In GaN about 0.07 eV of that comes from how the measured ones are defined. Changes within a host were good to 28%, and those over 0.1 eV had the right sign in 96% of pairs. Ten phonon energies were 37% too low, largely as they leave out the ions beyond the cell.", "light": "Missed. All 16 energies were too low, by 0.45 eV on average (17%; DD-r²SCAN's missed by 12% and HISS's by 11%) and by up to 1.3 in ZnO, though changes over 0.2 eV within a host all had the right sign. Ten widths in GaN were within 11% on average, but their order was unreliable.", "cross_sections": "Missed badly. 30 of 44 got a value. The 16 that release under three times their relaxation energy were off by a median factor of 10, and by up to 10⁵. The other 14 were off by a median factor of about 6,000, and by up to 10¹⁰ or more, nearly all too low, as were all 7 at attractive centres.", "barriers": "Missed. The cross-sections' own had a value for only 11, which missed by 0.02 eV on average, or as much as their size. Of the 16 classical barriers on the curves, 8 were under 0.1 eV, and the rest were 0.12 to 2.3 eV. So a high barrier or a small cross-section here doesn't show that the real capture is slow."}, "known_error": "A random sample, of 69 levels of 25 defects, was repeated in HSE06 in a cell about twice as large, at one k-point. In gaps over 2 eV the levels moved by 0.3% of the gap on average, the relaxation energies by 1.5% of their mean and the barriers by 5% of theirs. In narrower gaps those were 1.3%, 7% and 27%, the last mostly in a few cases. Cross-sections typically moved under twofold, but at worst by over 10⁵ (in Ge). By the later, fuller set of those repeats, about one in nine distances between the minima, and one in seven Huang–Rhys factors, moved by 10% or more. Searching 26 crossings in all coordinates changed their barriers by about 20% of their mean, and lowered 5 by over 0.1 eV. In a small cell, VASP's HSE06 repeated 172 sums of the two relaxation energies to 0.3% of their mean in the wider gaps, and to 0.5% in the narrower. In one more it ended in another electronic state, and was 55% higher. A barrier that rests on an extended curve is rough. Searching 47 defects again, with three times the random moves, found a state that was over 0.1 eV lower at 5 of their 154 stable charges (3%), all in oxides.", "definitions": "Q is the mass-weighted distance along the straight line from the higher charge's minimum (x = 0) to the lower's (x = 1). A charge's relaxation energy is its energy at the other's structure above its own minimum. Its phonon energy is from the cell's curvature along Q about that minimum, and its Huang–Rhys factor counts the phonons in its relaxation. A barrier on the curves is the least classical energy at which the two states meet, with the carrier at its band's edge. Tunnelling or a crossing off the line can make a real activation energy far lower, and a repulsive centre's field adds to it. Marcus's is (released − λ)²/4λ, for the mean relaxation energy λ, where the two are within twofold. A capture is inverted if it releases more than the final charge's relaxation energy. Light's energies are vertical ones, between the level and that band's edge. They're given where they lie in the gap and both charges keep the carrier on the defect, and don't show that it glows. A width is at half height, for a Gaussian. It takes one vibration along the line for all those in the cell, and so is narrower than they would give wherever soft and stiff ones both take part. A cross-section is for direct capture by many phonons alone, into one final structure, and is the coefficient over √(3kT/m), with the density-of-states mass. It leaves out capture through excited or hydrogen-like states, other vibrations, Auger capture and light, so a real one can be far larger. The carrier is taken to be in its band, though many oxides trap holes by themselves. A host's atom between the sites, with an empty site beside it, has sometimes just swung aside by about 1 Å, with its bonds whole. A small v is a vacancy.", "notes_with_values_in_HSE06_unless_they_name_another_method": ["In this host HSE06 traps a hole with no defect, about 0.11 eV from its band's edge. So a defect binds one only by as much as its level is deeper than that.", "Some of these results are doubtful; see the notes after them."], "band_gap_eV": {"HSE06": 5.72, "DD-r²SCAN": 6.58, "HISS": 6.58, "r²SCAN": 4.59}, "level_above_valence_band_eV": {"HSE06": 3.88, "DD-r²SCAN": 4.42, "HISS": 4.59, "r²SCAN": 3.15}, "distance_between_the_minima_u½Å": {"HSE06": 4.09, "DD-r²SCAN": 3.99, "HISS": 4.0, "r²SCAN": 4.01}, "longest_move_of_an_atom_Å": {"HSE06": 0.27, "DD-r²SCAN": 0.26, "HISS": 0.26, "r²SCAN": 0.26}, "part_of_each_relaxation_energy_from_ions_beyond_the_cell_eV": 0.28, "states": [{"charge": -3, "net_spin_μB": 1, "structure_in_HSE06": "One C lies between the sites, with 4 Hf at 2.21 to 2.25 Å and 6 O at 2.28 to 2.84 Å. A 3-fold site of O is empty, 1.31 Å from the O and 1.25 Å from the C. Those two atoms are 2.50 Å apart.", "relaxation_energy_eV": {"HSE06": 1.22, "DD-r²SCAN": 1.25, "HISS": 1.3, "r²SCAN": 1.14}, "phonon_energy_meV": {"HSE06": 22, "DD-r²SCAN": 23, "HISS": 24, "r²SCAN": 22}, "Huang_Rhys_factor": {"HSE06": 45.0, "DD-r²SCAN": 45.0, "HISS": 47.0, "r²SCAN": 43.0}}, {"charge": -4, "net_spin_μB": 0, "structure_in_HSE06": "One O lies between the sites, with 3 Hf at 2.07 to 2.18 Å, 4 O at 2.39 to 2.57 Å and 1 C at 2.54 Å. One C lies between the sites, with 4 Hf at 2.12 to 2.15 Å and 4 O at 2.53 to 2.74 Å. A 3-fold site of O is empty, 1.43 Å from the O and 1.17 Å from the C. Those two atoms are 2.54 Å apart.", "relaxation_energy_eV": {"HSE06": 1.36, "DD-r²SCAN": 1.37, "HISS": 1.42, "r²SCAN": 1.27}, "phonon_energy_meV": {"HSE06": 24, "DD-r²SCAN": 25, "HISS": 25, "r²SCAN": 24}, "Huang_Rhys_factor": {"HSE06": 47.0, "DD-r²SCAN": 47.0, "HISS": 48.0, "r²SCAN": 45.0}}], "electron_capture": {"reaction": "C_i(-3) + e⁻ → C_i(-4)", "centre": "repulsive", "energy_released_eV": {"HSE06": 1.84, "DD-r²SCAN": 2.16, "HISS": 1.98, "r²SCAN": 1.43}, "barrier_on_the_curves_eV": {"HSE06": 0.04, "HISS": 0.06, "r²SCAN": 0.01}, "Marcus's_barrier_eV": {"HSE06": 0.06, "DD-r²SCAN": 0.14, "HISS": 0.07, "r²SCAN": 0.01}, "emitted_light_eV": {"HSE06": 0.48, "DD-r²SCAN": 0.79, "HISS": 0.56, "r²SCAN": 0.16}, "its_width_at_0_K_eV": {"DD-r²SCAN": 0.52}, "absorbed_light_that_frees_the_carrier_eV": {"HSE06": 3.06, "DD-r²SCAN": 3.42, "HISS": 3.29, "r²SCAN": 2.57}, "doubts_on_the_cross_section": "The coupling along the line is very weak, as it is where symmetry forbids it, so other vibrations, or a band just past the edge, may carry the capture. With the coupling at C_i(-3) instead, HSE06 gives 2.1e-23 cm². A point charge overstates the repulsion of so heavy or weakly screened a carrier.", "direct_multiphonon_cross_section_at_300_K_cm²": {"HSE06": 4.3e-22, "DD-r²SCAN": 5.1e-23, "HISS": 2.7e-22, "r²SCAN": 1.2e-21}, "its_range_among_the_hybrids_in_decades": 0.9, "in_HSE06": {"coupling_eV_per_u½Å": 0.0027, "coupling_taken_at": "C_i(-4)", "Sommerfeld_factor_at_300_K": 4.6e-06, "coefficient_at_300_K_cm³_per_s": 4e-15, "cross_section_cm²": {"150 K": 6.7e-24, "450 K": 3e-21}, "its_activation_energy_near_300_K_eV": 0.14}}, "hole_capture": {"reaction": "C_i(-4) + h⁺ → C_i(-3)", "centre": "attractive", "energy_released_eV": {"HSE06": 3.88, "DD-r²SCAN": 4.42, "HISS": 4.59, "r²SCAN": 3.15}, "barrier_rests_on_an_extended_curve_in": "HSE06, DD-r²SCAN, HISS and r²SCAN", "barrier_on_the_curves_eV": {"DD-r²SCAN": "over 2.5", "HISS": "over 2.5"}, "Marcus's_barrier_eV": {"HSE06": 1.31, "DD-r²SCAN": 1.83, "HISS": 1.92, "r²SCAN": 0.79}, "emitted_light_eV": {"HSE06": 2.66, "DD-r²SCAN": 3.16, "HISS": 3.29, "r²SCAN": 2.01}, "its_width_at_0_K_eV": {"HSE06": 0.47, "DD-r²SCAN": 0.48, "HISS": 0.49, "r²SCAN": 0.46}, "absorbed_light_that_frees_the_carrier_eV": {"HSE06": 5.24, "DD-r²SCAN": 5.79, "HISS": 6.01, "r²SCAN": 4.42}, "doubts_on_the_cross_section": "In HSE06 the capture releases over three times its relaxation energy, where one vibration gives far too little, and other routes usually take over. An attractive centre often captures much faster through its hydrogen-like states.", "direct_multiphonon_cross_section_at_300_K_cm²": {"HSE06": "under 1e-24", "DD-r²SCAN": "under 1e-24", "HISS": "under 1e-24", "r²SCAN": 2.8e-24}, "in_HSE06": {"coupling_eV_per_u½Å": 0.0075, "coupling_taken_at": "C_i(-3)", "Sommerfeld_factor_at_300_K": 60.0}}, "agreement_between_methods": {"the_level_lies": {"in the gap's upper half": "HSE06, DD-r²SCAN, HISS and r²SCAN"}, "the_lower_barrier_on_the_curves_is": {"the electron's": "HSE06, DD-r²SCAN, HISS and r²SCAN"}, "the_electron's_capture_is": {"inverted": "HSE06, DD-r²SCAN, HISS and r²SCAN"}, "the_hole's_capture_is": {"inverted": "HSE06, DD-r²SCAN, HISS and r²SCAN"}, "range_of_λ_among_the_hybrids_as_percent_of_its_mean": 6}, "atoms_in_HSE06": {"orbital_that_takes_the_carrier": "By Löwdin's projections at x = 0.5 and one k-point, which can make like atoms differ, it has 48% on C1 (mostly p), 8% on Hf3 (mostly d), 8% on Hf2 (mostly d), 8% on Hf1 (mostly d) and 7% on O2 (mostly p), and 1% on the half of the atoms that is furthest from the defect.", "bonds_and_near_distances_that_change_most_Å_from_-3_to_-4": ["O11–Hf4 2.496 → 2.782", "O2–Hf6 3.199 → 2.924", "O10–Hf1 2.481 → 2.638", "O9–Hf4 2.364 → 2.486", "Hf4–C1 2.247 → 2.135", "Hf3–C1 2.225 → 2.122"], "columns": "atom | place at x = 0, in Å from the defect's middle | move to x = 1, in Å | moments at x = 0 and 1, in μB | Bader charges likewise", "nearest_atoms": ["O1 | 0.42 0.60 -1.03 | 0.05 0.05 -0.10 | 0.04 0.00 | -1.34 -1.35", "C1 | -0.43 -0.74 0.90 | 0.05 0.06 -0.03 | 0.49 0.00 | -1.52 -1.87", "Hf1 | -1.41 1.01 -0.12 | 0.07 -0.07 -0.03 | 0.06 0.00 | 2.63 2.58", "Hf2 | 1.09 -1.33 -0.58 | -0.05 0.04 -0.01 | 0.08 0.00 | 2.63 2.59", "Hf3 | 0.79 0.73 2.04 | -0.08 -0.05 0.04 | 0.07 0.00 | 2.63 2.56", "Hf4 | -1.93 -1.63 2.31 | 0.15 0.12 -0.06 | 0.04 0.00 | 2.66 2.58", "O2 | -0.55 -0.36 3.15 | -0.08 0.17 0.18 | 0.11 0.00 | -1.31 -1.35", "O3 | 0.58 -1.06 -2.77 | -0.01 0.00 -0.03 | 0.00 0.00 | -1.35 -1.35", "O4 | -0.85 1.94 1.67 | -0.01 0.02 -0.03 | 0.00 0.00 | -1.36 -1.36", "O5 | -0.66 2.88 -0.82 | 0.00 0.00 -0.02 | 0.00 0.00 | -1.35 -1.35", "O6 | 2.37 -0.29 1.04 | 0.00 0.00 0.02 | 0.00 0.00 | -1.42 -1.42", "O7 | -2.98 -0.29 1.04 | 0.03 0.02 -0.02 | 0.00 0.00 | -1.39 -1.40", "O8 | 2.82 -0.28 -1.56 | 0.01 0.00 -0.01 | 0.00 0.00 | -1.41 -1.41", "O9 | -3.27 -2.84 0.78 | -0.01 0.00 -0.01 | 0.00 0.00 | -1.42 -1.42", "O10 | -3.27 2.33 0.85 | -0.05 0.02 0.02 | 0.00 0.00 | -1.42 -1.41", "O11 | -3.74 -2.92 3.45 | -0.06 -0.04 0.05 | 0.00 0.00 | -1.41 -1.41", "O12 | -0.93 0.06 5.55 | -0.06 -0.09 0.13 | 0.01 0.00 | -1.35 -1.35", "Hf6 | -2.57 1.20 5.08 | 0.03 -0.03 0.00 | 0.00 0.00 | 2.76 2.77"]}, "curves_in_HSE06": {"columns": "x | Q in u½Å | the cell's energy in eV above its own minimum, of C_i(-3) | of C_i(-4). Brackets mark a point that the curve leaves out, as one charge's electrons are changing their state there or before it, and a dash one that wasn't obtained.", "points": ["-1.55 | -6.36 | (2.449) | –", "-1.15 | -4.71 | 1.406 | (4.139)", "-0.77 | -3.13 | 0.609 | 3.073", "-0.38 | -1.55 | 0.146 | 1.965", "0.00 | 0.00 | 0.000 | 1.073", "0.25 | 1.02 | 0.061 | 0.619", "0.50 | 2.05 | 0.242 | 0.282", "0.75 | 3.07 | 0.537 | 0.072", "1.00 | 4.09 | 0.935 | 0.000", "1.35 | 5.52 | 1.660 | 0.151", "1.69 | 6.92 | (2.604) | 0.614", "2.03 | 8.31 | (3.830) | 1.413", "2.38 | 9.73 | – | 2.614"]}, "host_crystal": {"primitive_cell_Å": ["5.1136 0.0000 -0.0068", "0.0000 5.1816 0.0000", "-0.8647 0.0000 5.2237"], "supercell_matrix": [[-1, 2, -1], [1, 2, 1], [2, -1, -1]], "nearest_image_Å": 12.4, "means_over_directions_in_r²SCAN": {"optical_permittivity": 4.55, "static_permittivity": 17.6, "mean_longitudinal_optical_phonon_meV": 83}, "masses_of_one_band_and_valley_in_HSE06": {"electron": {"density_of_states": 1.6, "harmonic_mean": 1.3}, "hole": {"density_of_states": 3.1, "harmonic_mean": 2.7}}}, "notes_on_the_results": {"notes_with_values_in_HSE06_unless_they_name_another_method": ["This C_i(-3) lies 0.25 eV above the lowest that was found at that charge, and so is metastable. The level between the two charges' lowest states is at 4.13 eV from the valence band's edge.", "C_i(-3) is never the lowest charge (a negative U), by at least 0.87 eV: -2 and -4 are equal at 5.00 eV from the valence band's edge.", "The search for starts, in HSE06 or r²SCAN, met a state well under its own lowest C_i(-4), at this charge or another, in which the host had rearranged further or another defect had formed. That state wasn't taken as a start.", "In DD-r²SCAN and HISS the charge correction of C_i(-4) is large or fits poorly, so the level is less sure."]}, "run_times": ["HSE06 relaxation and search for lower electronic states in our DFT code, 3 runs (145 atoms): 27 to 32 s each on one H200.", "HSE06 relaxation and search for lower electronic states in our DFT code (145 atoms): 37 s on one H100.", "HSE06 in our DFT code: both charges' relaxations, the points of both curves, and the searches for lower electronic states (145 atoms): 232 s on one H200.", "HSE06 relaxation of the perfect supercell, and band edges in the primitive cell, in our DFT code (144 atoms): 19 s on one H200.", "HSE06 electron–phonon couplings with the band edges in our DFT code (145 atoms): 154 s on one H200.", "DD-r²SCAN in our DFT code: both charges' relaxations, the points of both curves, and the searches for lower electronic states (145 atoms): 303 s on one H100.", "DD-r²SCAN relaxation of the perfect supercell, and band edges in the primitive cell, in our DFT code (144 atoms): 17 s on one H200.", "HISS in our DFT code: both charges' relaxations, the points of both curves, and the searches for lower electronic states (145 atoms): 339 s on one H200.", "HISS relaxation of the perfect supercell, and band edges in the primitive cell, in our DFT code (144 atoms): 49 s on one H200.", "r²SCAN in our DFT code: both charges' relaxations, the points of both curves, and the searches for lower electronic states (145 atoms): 1,018 s on 32 vCPUs (Intel Xeon).", "r²SCAN relaxation of the perfect supercell, and band edges in the primitive cell, in our DFT code (144 atoms): 20 s on 32 vCPUs (AMD EPYC)."]}